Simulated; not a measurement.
{"series": "Rh(C2H4)2(acac)* → Rh(CH3C(O)CHC(CH2)O)(C2H4)2* + H* (acac is acetylacetonate, C5H7O2), on the clean faces of conductors", "what_changes": "the face", "about": "These values are gathered from the members' own records, and the series may have further members that aren't given here. A pair of members is compared in the methods that have both. The methods disagree on it if two put it in opposite orders, each by more than any stated margin, and it's otherwise too close to tell if one is within that margin. Signs are counted likewise. A percentage is null where the mean size is within the margin. Agreement between methods doesn't show that they're right.", "quantities": [{"quantity": "the reaction's energy, in eV", "methods_and_checks": ["Plane-wave PAW DFT. rev-vdW-DF2 made the structures and vibrations, from starts that learned potentials proposed, and r²SCAN+rVV10, optB88-vdW and RPBE are single points on those structures. optB88-vdW is close kin to rev-vdW-DF2, so their agreement shows little, and RPBE has no dispersion, so it binds large fragments too weakly. A star marks what is adsorbed. Each fragment is alone in its cell on a clean face, where a film that grows is crowded and rough. Energies are electronic, with no zero-point energy unless they say so. Against 9 binding energies of H, O and small molecules on Ru, Rh and Ir, derived from measurements, the mean absolute error was 0.33 eV (29% of the mean size) in rev-vdW-DF2, 0.49 (43%) in r²SCAN+rVV10, 0.33 (29%) in optB88-vdW and 0.29 (25%) in RPBE. In rev-vdW-DF2, all of them were too strong. RPBE's error is mostly that of NH₃ and two alkanes, which it binds too weakly or not at all. In rev-vdW-DF2, 7 differences between them of over 0.2 eV (0.61 on average) were 25% off, and 100% had the right sign. So rev-vdW-DF2 missed our pass mark (0.2 eV and 25%, with differences under 50% off and 85% right in sign). Trends between faces are barely tested. No measured case had a halogen, a precursor or a large ligand, or was on Mo or a compound. In all 26 whole reactions that were checked against tabulated enthalpies (of metal halides, carbonyls and RuO₄), all four methods put the way from the gaseous precursor to the film too far uphill, by a mean 1.6 to 1.9 eV a molecule (47% to 57% of the mean size). Their spread doesn't show this error, and how it's shared among the steps is unknown."], "members": [{"member": "Rh(100)", "rev-vdW-DF2": -0.5, "r²SCAN+rVV10": -0.6, "optB88-vdW": -0.47, "RPBE": -0.35}, {"member": "Rh(111)", "note": "Rh(C2H4)2(acac)* is taken as it lands from the gas, with no full bond from its Rh to the slab. A form with one may be much lower, and may be the one in which it lands on another face.", "rev-vdW-DF2": -0.34, "r²SCAN+rVV10": -0.42, "optB88-vdW": -0.22, "RPBE": -0.2}, {"member": "Rh(211)", "rev-vdW-DF2": -1.35, "r²SCAN+rVV10": -1.52, "optB88-vdW": -1.19, "RPBE": -0.92}], "agreement": {"margin": 0.05, "all methods but RPBE": {"on_each_member's_sign": {"agree": 3, "disagree": 0}, "on_each_pair's_order": {"agree": 3, "disagree": 0}}, "all methods": {"on_each_member's_sign": {"agree": 3, "disagree": 0}, "on_each_pair's_order": {"agree": 3, "disagree": 0}}, "r²SCAN+rVV10 against rev-vdW-DF2": {"on_each_member's_sign": {"agree": 3, "disagree": 0}, "on_each_pair's_order": {"agree": 3, "disagree": 0}, "mean_difference": -0.117, "mean_absolute_difference_as_percent_of_the_mean_size": 16.0, "mean_absolute_difference_in_changes_between_members_as_percent_of_their_mean_size": 8.9}, "optB88-vdW against rev-vdW-DF2": {"on_each_member's_sign": {"agree": 3, "disagree": 0}, "on_each_pair's_order": {"agree": 3, "disagree": 0}, "mean_difference": 0.103, "mean_absolute_difference_as_percent_of_the_mean_size": 14.2, "mean_absolute_difference_in_changes_between_members_as_percent_of_their_mean_size": 12.9}, "RPBE against rev-vdW-DF2": {"on_each_member's_sign": {"agree": 3, "disagree": 0}, "on_each_pair's_order": {"agree": 3, "disagree": 0}, "mean_difference": 0.24, "mean_absolute_difference_as_percent_of_the_mean_size": 32.9, "mean_absolute_difference_in_changes_between_members_as_percent_of_their_mean_size": 28.7}}}, {"quantity": "the barrier, as the rise from the reactants to the highest of them, the top and the products, in eV", "methods_and_checks": ["Plane-wave PAW DFT. rev-vdW-DF2 made the structures and vibrations, from starts that learned potentials proposed, and r²SCAN+rVV10, optB88-vdW and RPBE are single points on those structures. optB88-vdW is close kin to rev-vdW-DF2, so their agreement shows little, and RPBE has no dispersion, so it binds large fragments too weakly. A star marks what is adsorbed. Each fragment is alone in its cell on a clean face, where a film that grows is crowded and rough. Energies are electronic, with no zero-point energy unless they say so. Against 15 barriers of small molecules on Ru, Rh, Ir and NiAl, derived from measurements (three are those of functionals that match molecular beams, one of them RPBE), the mean absolute error was 0.41 eV (46% of the mean size) in rev-vdW-DF2, 0.50 (55%) in r²SCAN+rVV10, 0.35 (39%) in optB88-vdW and 0.16 (18%) in RPBE. On average rev-vdW-DF2 put the 7 from the gas 0.56 eV (77%) too low, the 5 splittings on the surface 0.29 eV (31%) too low and the 3 recombinations 0.28 eV (22%) too high. In rev-vdW-DF2, 29 differences between them of over 0.2 eV (0.87 on average) were 58% off, and 86% had the right sign. So rev-vdW-DF2 missed our pass mark (0.2 eV and 25%, with differences under 50% off and 85% right in sign). RPBE met it. Trends between faces are barely tested. No measured case had a halogen, a precursor or a large ligand, or was on Mo or a silicide. In all 26 whole reactions that were checked against tabulated enthalpies (of metal halides, carbonyls and RuO₄), all four methods put the way from the gaseous precursor to the film too far uphill, by a mean 1.6 to 1.9 eV a molecule (47% to 57% of the mean size). Their spread doesn't show this error, and how it's shared among the steps is unknown."], "members": [{"member": "Rh(100)", "rev-vdW-DF2": 0.56, "r²SCAN+rVV10": 0.5, "optB88-vdW": 0.63, "RPBE": 0.7}, {"member": "Rh(111)", "note": "Rh(C2H4)2(acac)* is taken as it lands from the gas, with no full bond from its Rh to the slab. A form with one may be much lower, and may be the one in which it lands on another face. On PET-MAD the molecule broke as it landed in 12 of 112 tries, so it probably also has a faster way to split than this one.", "rev-vdW-DF2": 0.45, "r²SCAN+rVV10": 0.39, "optB88-vdW": 0.54, "RPBE": 0.55}, {"member": "Rh(211)", "rev-vdW-DF2": 0.34, "r²SCAN+rVV10": 0.31, "optB88-vdW": 0.42, "RPBE": 0.48}], "agreement": {"margin": 0.05, "all methods but RPBE": {"on_each_member's_sign": {"agree": 3, "disagree": 0}, "on_each_pair's_order": {"agree": 3, "disagree": 0}}, "all methods": {"on_each_member's_sign": {"agree": 3, "disagree": 0}, "on_each_pair's_order": {"agree": 3, "disagree": 0}}, "r²SCAN+rVV10 against rev-vdW-DF2": {"on_each_member's_sign": {"agree": 3, "disagree": 0}, "on_each_pair's_order": {"agree": 3, "disagree": 0}, "mean_difference": -0.05, "mean_absolute_difference_as_percent_of_the_mean_size": 11.1, "mean_absolute_difference_in_changes_between_members_as_percent_of_their_mean_size": 13.6}, "optB88-vdW against rev-vdW-DF2": {"on_each_member's_sign": {"agree": 3, "disagree": 0}, "on_each_pair's_order": {"agree": 3, "disagree": 0}, "mean_difference": 0.08, "mean_absolute_difference_as_percent_of_the_mean_size": 17.8, "mean_absolute_difference_in_changes_between_members_as_percent_of_their_mean_size": 9.1}, "RPBE against rev-vdW-DF2": {"on_each_member's_sign": {"agree": 3, "disagree": 0}, "on_each_pair's_order": {"agree": 3, "disagree": 0}, "mean_difference": 0.127, "mean_absolute_difference_as_percent_of_the_mean_size": 28.1, "mean_absolute_difference_in_changes_between_members_as_percent_of_their_mean_size": 18.2}}}]}